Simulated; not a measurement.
{"step": "SiH2Cl2* → SiHCl2* + H*", "face": "Ru(0001)", "about": "Part of a network of reactions for the thermal atomic layer deposition of Ru on itself. The slab was cut from the crystal at rev-vdW-DF2's lattice (a = 2.711, c = 4.276 Å), and is 6.4 Å thick, with its lowest 50% of atoms held. In rev-vdW-DF2's tests of this slab with Cl, CO and an adatom, a finer k-mesh than the energies' moved an energy of adsorption by up to 0.01 eV (0.5%), a wider cell (where the site was the same) by 0.01 eV (0.6%), and more held layers by 0.07 eV (3.3%), where the percentages are of those energies' mean size.", "method": "Plane-wave PAW DFT in our DFT code. rev-vdW-DF2 made the structures and vibrations, from starts that learned potentials proposed, and r²SCAN+rVV10, optB88-vdW and RPBE are single points on those structures. optB88-vdW is close kin to rev-vdW-DF2, so their agreement shows little, and RPBE has no dispersion, so it binds large fragments too weakly. A star marks what is adsorbed. Each fragment is alone in its cell on a clean face, where a film that grows is crowded and rough. Energies are electronic, with no zero-point energy unless they say so. The slab is Ru64, with its lowest 32 atoms held, in a cell of 1.02 nm² by 25 Å, with a dipole correction. Its k-mesh is 2×2 shifted for structures and 3×3 shifted for energies, which are extrapolated from a Gaussian smearing of 0.2 eV. Each energy had a search for lower electronic states. rev-vdW-DF2's also tested for a magnet, and the other methods have spin only where it found one. Wavenumbers are with the slab held still, so by the reduced mass the stretch of a bond to one of its atoms is too low, by up to about half where that atom is much the lighter. Reactants and products are each at their lowest found, and apart, from runs that aren't among those timed here. For a metal complex that any cycle doses, a whole silane, H2, O2, O3 and N2O, that is only among the forms in which it lands from the gas. Free molecules and solids were relaxed in rev-vdW-DF2 too, in cells and meshes of their own, and each method has one cutoff for them and the slab. Atoms count as bonded within 1.22 times the sum of their covalent radii plus 0.1 Å, and hollows of different stacking aren't told apart.", "search": "The learned potential PET-MAD began 18 scans and 40 guesses with the bonds half made, and refined the lowest, which it also tried at 24 other places. Another learned potential climbed from 32 copies of the lowest tops. DFT tried 1 of the lowest paths, and a lower one may exist. Moves between sites and conformers are taken to be faster than the step. One calculator jumped between all these structures, which is the likely cause of any warning on its trajectory's energy.", "known_errors": ["Against 15 barriers of small molecules on Ru, Rh, Ir and NiAl, derived from measurements (three are those of functionals that match molecular beams, one of them RPBE), the mean absolute error was 0.41 eV (46% of the mean size) in rev-vdW-DF2, 0.50 (55%) in r²SCAN+rVV10, 0.35 (39%) in optB88-vdW and 0.16 (18%) in RPBE. On average rev-vdW-DF2 put the 7 from the gas 0.56 eV (77%) too low, the 5 splittings on the surface 0.29 eV (31%) too low and the 3 recombinations 0.28 eV (22%) too high. In rev-vdW-DF2, 29 differences between them of over 0.2 eV (0.87 on average) were 58% off, and 86% had the right sign. So rev-vdW-DF2 missed our pass mark (0.2 eV and 25%, with differences under 50% off and 85% right in sign). RPBE met it. Trends between faces are barely tested. No measured case had a halogen, a precursor or a large ligand, or was on Mo or a silicide.", "A random 162 steps were searched again on PET-MAD alone, about three times as hard and from another seed. In rev-vdW-DF2 its top was over 0.1 eV lower (about 14% of a typical barrier) in 24, and that much higher in 11. Only 10 of the lower ones were converged saddles that lead to the products, and those were at most 0.5 eV lower.", "As a test of the program alone, VASP made r²SCAN+rVV10 single points on the same structures for 1099 steps of smaller fragments without spin. Its barriers differed from our DFT code's by a mean 0.004 eV (0.6% of their mean size), and by at most 0.03."], "outcome": "On the lowest proposed path DFT found no saddle, and its start relaxed straight to the products. The top is no stationary point: DFT relaxed it with its reacting coordinates held where PET-MAD's path was highest, and with springs on any other bond within the adsorbate that was about to part.", "in_rev-vdW-DF2": {"apart": {"SiHCl2*": "Cl to 1 Ru; Si to 3 Ru; H to 1 Ru", "H*": "H to 3 Ru"}, "along_the_path": {"top": {"eV_against_the_top_on_the_structures_mesh": 0.0, "parting_Si2–H4_Å": 1.48, "bonded": "Cl to 1 Ru (×2)"}, "after": {"eV_against_the_top_on_the_structures_mesh": -1.98, "parting_Si2–H4_Å": 2.71, "bonded": "Cl to 1 Ru (×2); Si to 3 Ru; H to 3 Ru"}}, "at_the_top": {"bonds_to_the_slab_Å": {"Cl1–Ru(s)": [2.67], "Cl5–Ru(s)": [2.67]}, "own_bonds_Å": {"Cl1–Si2": 2.08, "Si2–H3": 1.48, "Si2–H4": 1.48, "Si2–Cl5": 2.08}, "bader_charge_e": -0.0, "bader_charges_e": {"Cl1": -0.73, "Si2": 2.7, "H3": -0.62, "H4": -0.62, "Cl5": -0.73}, "work_function_eV": {"clean": 5.3, "with_it": 4.14}, "d_band_centre_of_the_bonded_atoms_when_clean_eV": -1.46, "largest_move_of_a_slab_atom_Å": 0.04, "wavenumbers_cm-1": "58i 37 40 49 78 91 185 455 496 539 641 770 901 2210 2245", "structure_Å": "Cl1 0.00 0.00 2.68; Si2 0.58 1.63 3.85; H3 1.47 1.11 4.91; H4 -0.63 2.32 4.33; Cl5 1.70 2.94 2.68; Ru(s) -0.03 0.39 0.04; Ru(s) 1.34 2.76 0.04"}}, "notes": ["SiH2Cl2* has no energy, as it relaxed to SiCl2* + 2 H*."], "doubts": ["Some of these results are doubtful; see the notes after them."], "notes_on_the_results": {"doubts": ["On PET-MAD the molecule broke as it landed in 86 of 112 tries, so it probably also has a faster way to split than this one."]}, "run_times": ["a search for a fragment's poses with the learned potential PET-MAD (69 atoms): 374 s on 16 vCPUs (AMD EPYC).", "a search for a step's saddles with the learned potential PET-MAD (69 atoms): 973 s on 16 vCPUs (Intel Xeon).", "rev-vdW-DF2 search for a saddle and its ends in our DFT code, with the learned potential PET-MAD choosing the steps (69 atoms): 1,987 s on 16 vCPUs (Intel Xeon).", "rev-vdW-DF2 relaxation of a slab in our DFT code (64 atoms): 29 s on 16 vCPUs (AMD EPYC).", "rev-vdW-DF2 single point on a slab in our DFT code, with a search for lower electronic states, 3 runs (64 to 69 atoms): 18 to 421 s each on 16 vCPUs (AMD EPYC, Intel Xeon).", "r²SCAN+rVV10 single point on a slab in our DFT code, with a search for lower electronic states, 2 runs (64 to 69 atoms): 115 to 182 s each on 16 vCPUs (AMD EPYC).", "optB88-vdW single point on a slab in our DFT code, with a search for lower electronic states, 2 runs (64 to 69 atoms): 35 to 106 s each on 16 vCPUs (AMD EPYC, Intel Xeon).", "RPBE single point on a slab in our DFT code, with a search for lower electronic states, 2 runs (64 to 69 atoms): 31 to 41 s each on 16 vCPUs (AMD EPYC).", "searches for saddles and their ends with a learned potential, and not DFT (69 atoms): 46 s on one shared H100.", "rev-vdW-DF2 force constants of an adsorbate by finite differences in our DFT code (69 atoms): 629 s on 16 vCPUs (Intel Xeon)."]}